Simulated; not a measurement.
{"formula": "MgZn2S3", "space_group": "Imm2", "property": "point defect", "of": {"defect": "Al on Zn's site"}, "method": {"name": "HSE06 supercell at one k-point, with the atoms held where r²SCAN left them after a search in PBEsol, and corrected for its size", "program": "VASP 6.6.1, with our DFT code for the band gap and the permittivities, and pydefect 0.10.1 for the correction", "known_error": "Twenty donors' levels were 0.13 eV from measured ones on average, but the eight deeper than 0.1 eV were 0.3 off and the worst 1.2."}, "notes": ["Charges from +1 to −1 were calculated, in a supercell of 48 atoms whose images lie 9.5 Å apart. There, at one mean-value k-point, away from Γ, VASP relaxed twelve defect structures with PBEsol, and then, with r²SCAN, the best at each charge that the defect held. A relaxation stops, often at its first step in the second functional, once it is predicted to gain under 4 meV more in the first or 8 meV in the second, and that gain is counted. One that runs out of steps may have up to 50 meV left. The size correction (after Kumagai and Oba) uses a static permittivity of 7.7 to 7.9 by axis.", "Only the nearest neighbours are listed, so longer bonds may be left out.", "The remaining notes are on the crystal's structure and ground state.", "The gap in r²SCAN is typically 20 to 30% too narrow, by our tests."], "caution": "Some of these results are doubtful; see the notes after them.", "values": {"host_band_gap_eV": 3.69, "stable_charges": [1, 0], "transition_levels": [{"charges": "+1/0", "above_valence_band_eV": 3.64, "below_conduction_band_eV": 0.05, "kind": "shallow donor"}]}, "structure": {"cell": {"a": 3.869, "b": 11.63, "c": 5.489}, "sites": [["Mg", "2a", 0, 0, 0], ["Zn", "4d", 0, 0.3315, 0.001], ["S", "2b", 0, 0.5, 0.2335], ["S", "4d", 0, 0.1716, 0.2585]], "relaxed_in": "r²SCAN", "starting_structure": "a calculated one from the Alexandria database"}, "ground_state": {"method": "r²SCAN", "program": "our DFT code", "energy_above_hull_meV_per_atom": 21, "magnetic_order": "none"}, "notes_on_the_results": {"notes": ["VASP then ran HSE06 on three of the defect's structures and on the perfect cell, with the atoms held. Those are the states that were stable in r²SCAN or might become so, and the hybrid hasn't tested any other charge. The valence-band top is the perfect cell's highest level, moved by r²SCAN's step from its k-point to the true top, and the gap of 3.7 eV is HSE06's by our DFT code.", "As the Fermi level rises through the gap, the defect's charge goes from +1 to 0. (+1/0) is shallow: no deeper state of its electron was found, and a hydrogen-like model with a calculated band mass of 0.23 free-electron masses binds it by roughly 0.052 eV. No negative state was found to be stable in the gap (though the crossing (+1/−1) lies only 0.08 eV inside the conduction band).", "Counting from the valence-band top, the study from r²SCAN's energies, in the same gap, has (+1/0) shallow, about 0.052 eV from the conduction-band bottom by a hydrogen-like model.", "At a charge of +1, it has 4 S at 2.27 Å, where Zn had 4 S at 2.34 Å.", "A shallow level's depth isn't the hybrid's own, since the model takes its mass and permittivity from the study in r²SCAN. HSE06 often makes so wide a gap too narrow, by a few tenths of an eV or, in the widest, by over 2 eV, so levels may lie further from one edge or both than is given, and one just inside the true gap may be missed.", "Another form of this crystal is 4 meV per atom lower, so this one may be unstable to a distortion that this supercell can't hold."]}, "run_times": {"this_property": ["Our DFT code, r²SCAN single point (6 atoms, 72 k-points): 8 s on 4 vCPUs (AMD EPYC).", "Our DFT code, HSE06 single point (6 atoms, 48 k-points): 18 s on 16 vCPUs (AMD EPYC).", "Our DFT code, r²SCAN single point with band energies (6 atoms, 144 k-points, bands at 4 k-points): 8 s on 4 vCPUs (AMD EPYC).", "Our DFT code, r²SCAN DFPT Γ-point phonons, permittivity and Born charges with their ground state (6 atoms, 72 k-points, further k-points of its own for the field's response): 30 s on 4 vCPUs (AMD EPYC).", "pydefect, finite-size charge corrections, 16 runs: 2 to 3 s each on 4 vCPUs, summing to 33 s.", "Its runs, timed or not, include those on the perfect crystal, and the semilocal search for the defect's structures."]}}